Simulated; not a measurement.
{"formula": "Mg2RhIn", "space_group": "P4/mmm", "property": "plasma frequency and Fermi velocity", "method": {"name": "r²SCAN", "program": "The DFT code and BoltzTraP2 26.3.1", "known_error": "In our tests on 28 metals, its plasma frequencies missed the measured ones by 13% in the median and were mostly too high, most of all in the magnets Fe and FeSn, at 1.7 and 2.6 times the measured."}, "notes": ["BoltzTraP2 interpolated the bands from 252 irreducible k-points. The sums over the Fermi surface are at 300 K, without spin–orbit coupling. The plasma frequency is Drude's, unscreened. All electrons are taken to have one mean free path λ, which isn't calculated. Correlations that make electrons heavier are left out."], "structure": {"cell": {"a": 3.2, "c": 7.16}, "sites": [["Mg", "2g", 0, 0, 0.1998], ["Rh", "1c", 0.5, 0.5, 0], ["In", "1d", 0.5, 0.5, 0.5]], "relaxed_in": "r²SCAN", "starting_structure": "a calculated one from the Alexandria database"}, "values": {"plasma_frequency_eV": 6.64, "rms_fermi_velocity_1e5_m_per_s": 10.0, "resistivity_times_mean_free_path_1e-16_ohm_m2": 11.7, "lowest_plasma_frequency_eV": 6.18, "highest_plasma_frequency_eV": 7.47, "resistivity_times_mean_free_path_along_best_axis_1e-16_ohm_m2": 9.23, "resistivity_times_mean_free_path_along_worst_axis_1e-16_ohm_m2": 13.5}, "ground_state": {"method": "r²SCAN", "program": "dft", "energy_above_hull_meV_per_atom": 49, "magnetic_order": "none"}, "notes_on_the_results": {"notes": ["The plasma frequency is 6.18 eV in the ab plane and 7.47 along c, with a root mean square of 6.64. On their own k-mesh, these sums have 0.31 states per eV and atom at the Fermi level.", "The resistivity times λ is 13.5 × 10⁻¹⁶ Ω m² in the ab plane and 9.23 along c, with a harmonic mean of 11.7.", "The remaining notes are on the crystal's structure and ground state.", "Another structure of this formula, one from Alexandria in space group P6_3/mmc, lies 23 meV per atom below the crystal."]}, "run_times": {"this_property": ["r²SCAN single point with band energies, 3 runs (4 atoms, 576 k-points): from 6 s (bands at 105 k-points) to 7 s (bands at 320 k-points) on 4 vCPUs, summing to 19 s.", "BoltzTraP2, band interpolation and Boltzmann transport, 2 runs (4 atoms, 3 bands): 5 s (105 irreducible k-points) and 6 s (252 irreducible k-points) on 4 vCPUs (AMD EPYC).", "Together these used 2.0 vCPU-minutes."]}}